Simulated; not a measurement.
{"material": "amorphous SiO₂/largely crystalline HfO₂ with an oxide layer of 75% Nb and 25% Zr", "family": "dipole layers between amorphous silica and largely crystalline hafnia", "design": {"dopant": "Nb", "codopant": "Zr", "share": 25}, "added_cations_1e14_per_cm2": {"Nb": 5.44, "Zr": 1.81}, "method": "Learned potentials made this structure. NEP89 quenched the two films, and PET-MAD relaxed them, and then, with every mass set to 25 u, melted the middle of the stack at 5000 K, held it at 3200 K for 4.5 ps, cooled it to 1400 K in 9 ps and then to 100 K, and relaxed it. r²SCAN at 500 eV (PAW, Γ point, dipole correction) then relaxed it for up to 12 steps, towards 0.12 eV/Å. Atoms tagged 0 stayed where the potentials put them, and those tagged 2 moved as one body. The undoped stacks' and crystalline oxides' values were calculated beforehand in the DFT code, with the same PAW files. A threshold shift is the vacuum step of a blank, which is the same stack with a layer of HfO₂, less this stack's.", "check_against_measurements": "This method missed its check: for six elements, differences between mean shifts were 0.32 V off, where 0.25 was allowed and predicting no change gives 0.44. That supports a large change's direction, and not its size. The other quantities are unchecked. No measured shift was compared for Nb. No measured shift was compared for Zr.", "limits": "There is no silicon channel, gate metal or fixed charge, and the layer was put at the interface by hand. The potentials have no explicit long-range electrostatics. PET-MAD's energies favour large dipoles more than r²SCAN's do, so it probably exaggerates differences between layers. The slab's free faces can set its gap. The melt's height is fixed by an assumed volume for each oxide, which the added thickness mostly repeats.", "note": "This is one small glass. Its step scatters from glass to glass by 0.6 to 1.2 V, depending on the layer, so only the mean of many is a prediction. A state's shares are as the DFT code divides it among the atoms, and another division would give other shares.", "zero_of_the_shifts": "The blank only adds HfO₂ to HfO₂, which should shift nothing, yet its vacuum step lies 0.26 ± 0.05 V from that of the stack with no layer, for an unknown cause. So the zero of these shifts is unsure by about that much, and those from the blank were mostly more negative than the measured ones. This layer's mean shift is negative from the blank and positive from the stack with no layer, so the calculation doesn't show which way it moves a threshold.", "threshold_shift_of_all_cells_V": {"mean": -0.156, "standard_error": 0.06, "cells": 126, "mean_from_the_stack_with_no_layer": 0.112}, "r2SCAN": {"vacuum_step_hafnia_less_silica_eV": -1.032, "slab_gap_eV": 3.306, "highest_filled_state_shares": {"O": 0.95, "Si": 0.0, "Hf": 0.04, "Nb": 0.0, "Zr": 0.0}, "lowest_empty_state_shares": {"O": 0.31, "Si": 0.0, "Hf": 0.05, "Nb": 0.63, "Zr": 0.02}, "threshold_shift_V": -0.967, "largest_force_left_eV_per_angstrom": 1.062, "dopants": {"Nb": {"effective_coordination_number": 4.18, "oxygen_bond_angstrom": 1.894, "share_of_its_oxygens_on_Si": 0.21, "share_of_its_oxygens_on_Hf": 0.54}, "Zr": {"effective_coordination_number": 5.9, "oxygen_bond_angstrom": 2.107, "share_of_its_oxygens_on_Si": 0.0, "share_of_its_oxygens_on_Hf": 0.92}}, "Si_O_Si_bridges": 45, "oxygens_on_one_Si": 6, "O_O_bonds": 0}, "HSE06_on_that_structure": {"vacuum_step_hafnia_less_silica_eV": -1.081, "slab_gap_eV": 4.429}, "structure_from_the_learned_potentials": {"cell_angstrom": [10.5, 10.5, 30.0], "elements": "O O O O Si O O Si O O O Si O O Si O O Si O O O O O O O O O O Si O Si O Si O O Si O Si O O O O Si O Si O O Si O O Si Si Si O O Si O O O O O Si Si O Si Si O Si Si Si O O O O O O O O O O O Hf Hf O Hf Hf O O O O O O O O O O O O O Hf O Hf O Hf O O O Hf O O O O Hf O O O O O Hf O Hf O Hf Hf Hf Hf Hf Hf Hf Hf O O O Hf Hf O O Hf O O O Hf O Hf O O O O O O O O Nb O Nb O O O O Nb Nb O O O O Zr Nb Nb Zr O O", "tags": "101111010100111100110011010010011000100010010101010101110000000101001001112111112221212111222121222222121211122211112212112111112122122222221112111111111111111111111111111", "positions_angstrom": [[1.176, 1.997, 9.953], [8.316, 8.392, 5.607], [4.636, 7.708, 14.329], [1.353, 0.41, 12.062], [1.405, 1.993, 11.551], [8.824, 4.513, 12.414], [6.318, 6.711, 5.429], [3.994, 3.382, 10.563], [1.421, 1.264, 5.682], [6.003, 0.755, 10.663], [6.534, 1.057, 6.107], [5.37, 5.598, 6.12], [3.744, 10.023, 10.203], [4.007, 4.814, 9.769], [8.966, 7.614, 11.059], [0.098, 2.675, 12.21], [9.181, 1.003, 5.749], [1.27, 0.757, 8.979], [4.053, 2.209, 14.528], [8.007, 2.206, 11.388], [0.269, 9.429, 5.883], [5.67, 9.144, 5.915], [8.142, 7.031, 12.352], [3.622, 7.419, 9.462], [2.613, 5.385, 7.723], [6.336, 5.048, 13.094], [7.86, 4.992, 8.285], [8.038, 2.604, 7.465], [4.98, 8.934, 13.291], [3.978, 0.631, 5.883], [2.709, 4.539, 6.339], [9.304, 6.301, 10.133], [3.654, 8.479, 10.719], [3.137, 3.019, 6.636], [5.168, 0.045, 8.181], [8.206, 8.943, 8.507], [1.014, 9.861, 9.741], [0.126, 0.5, 6.266], [1.202, 4.577, 5.747], [2.591, 0.856, 8.053], [4.848, 8.271, 11.784], [9.595, 8.329, 7.929], [6.825, 8.054, 6.19], [6.482, 9.509, 13.511], [2.78, 1.459, 6.552], [4.189, 2.153, 9.521], [8.992, 4.563, 5.945], [7.836, 5.606, 13.116], [10.44, 6.802, 5.955], [5.311, 3.169, 11.59], [10.389, 5.257, 6.428], [1.03, 9.444, 11.311], [3.793, 6.082, 8.564], [10.204, 8.551, 11.636], [9.518, 3.668, 10.018], [6.449, 1.926, 11.677], [3.939, 5.173, 5.452], [8.042, 10.459, 7.942], [7.034, 8.044, 7.819], [0.086, 0.824, 7.878], [4.993, 6.322, 7.521], [9.786, 8.22, 6.313], [7.77, 4.099, 6.935], [8.152, 8.686, 10.106], [9.235, 4.966, 9.154], [4.758, 0.626, 9.611], [6.305, 4.276, 6.277], [5.329, 0.082, 6.558], [9.235, 3.25, 11.546], [7.97, 1.132, 6.83], [10.423, 5.112, 8.062], [2.249, 8.4, 11.527], [8.159, 3.614, 17.246], [9.932, 3.676, 20.893], [5.736, 7.111, 24.517], [4.719, 1.987, 18.917], [1.948, 0.15, 20.614], [7.14, 7.136, 20.804], [4.422, 5.179, 19.043], [4.634, 7.075, 20.851], [8.499, 1.86, 22.755], [1.779, 8.857, 24.144], [4.365, 0.108, 23.044], [4.619, 3.545, 20.925], [9.612, 3.61, 23.044], [5.958, 5.334, 20.474], [5.777, 5.355, 22.561], [4.099, 6.885, 17.1], [4.658, 0.145, 20.827], [7.367, 5.434, 18.998], [8.178, 7.106, 24.57], [2.926, 0.108, 24.568], [3.25, 5.358, 22.756], [2.753, 2.962, 11.612], [0.485, 7.11, 24.516], [9.789, 0.082, 17.305], [5.736, 3.607, 24.519], [0.528, 8.856, 22.559], [2.926, 3.607, 24.571], [1.778, 5.357, 24.143], [8.177, 0.107, 24.568], [7.031, 8.857, 24.145], [9.915, 8.738, 19.205], [1.779, 1.856, 24.144], [4.711, 8.864, 18.954], [0.527, 5.358, 22.557], [9.896, 0.312, 20.758], [0.752, 5.473, 20.394], [7.654, 1.781, 19.061], [3.249, 1.859, 22.755], [8.501, 8.857, 22.755], [8.498, 5.359, 22.754], [8.536, 7.121, 19.363], [1.994, 3.749, 20.323], [7.196, 0.021, 20.711], [7.121, 3.606, 20.725], [8.177, 3.609, 24.571], [5.777, 1.85, 22.562], [0.554, 5.926, 16.976], [0.526, 1.849, 22.56], [3.446, 0.026, 19.006], [9.877, 5.434, 18.776], [7.029, 1.856, 24.146], [8.642, 10.469, 19.148], [6.036, 8.871, 20.454], [0.803, 1.896, 20.42], [0.921, 8.896, 20.464], [8.542, 3.655, 19.25], [4.364, 3.609, 23.048], [6.106, 1.795, 20.475], [2.926, 7.107, 24.569], [5.777, 8.856, 22.561], [1.476, 9.472, 15.431], [9.615, 0.109, 23.042], [7.029, 5.358, 24.146], [3.249, 8.858, 22.754], [0.486, 3.61, 24.513], [4.364, 7.11, 23.045], [5.737, 0.109, 24.517], [0.485, 0.108, 24.516], [4.098, 4.879, 14.721], [3.029, 0.499, 15.19], [1.769, 6.032, 18.524], [9.615, 7.108, 23.042], [1.948, 7.121, 20.734], [9.944, 7.557, 16.696], [6.769, 0.34, 16.019], [6.501, 3.509, 15.316], [2.2, 8.874, 18.825], [6.386, 1.713, 13.279], [2.172, 1.754, 18.788], [8.677, 2.079, 14.694], [7.498, 0.362, 14.482], [10.222, 2.376, 18.729], [3.645, 6.543, 15.407], [10.474, 4.127, 16.212], [3.597, 0.213, 16.994], [1.392, 1.61, 15.502], [9.836, 6.933, 20.939], [10.27, 9.333, 16.033], [8.517, 3.731, 15.517], [9.097, 9.741, 14.625], [3.884, 10.046, 13.632], [7.457, 8.808, 18.848], [2.634, 3.815, 17.414], [1.092, 2.544, 17.126], [5.261, 3.516, 14.029], [3.519, 3.474, 19.11], [3.434, 7.208, 19.123], [8.373, 5.488, 14.68], [1.794, 6.482, 15.483]]}, "structure_after_r2SCAN": {"cell_angstrom": [10.5, 10.5, 30.0], "elements": "O O O O Si O O Si O O O Si O O Si O O Si O O O O O O O O O O Si O Si O Si O O Si O Si O O O O Si O Si O O Si O O Si Si Si O O Si O O O O O Si Si O Si Si O Si Si Si O O O O O O O O O O O Hf Hf O Hf Hf O O O O O O O O O O O O O Hf O Hf O Hf O O O Hf O O O O Hf O O O O O Hf O Hf O Hf Hf Hf Hf Hf Hf Hf Hf O O O Hf Hf O O Hf O O O Hf O Hf O O O O O O O O Nb O Nb O O O O Nb Nb O O O O Zr Nb Nb Zr O O", "tags": "101111010100111100110011010010011000100010010101010101110000000101001001112111112221212111222121222222121211122211112212112111112122122222221112111111111111111111111111111", "positions_angstrom": [[1.166, 2.003, 9.943], [8.316, 8.392, 5.607], [4.91, 7.707, 14.136], [1.362, 0.43, 12.046], [1.427, 2.017, 11.535], [8.754, 4.492, 12.407], [6.318, 6.711, 5.429], [4.038, 3.395, 10.53], [1.421, 1.264, 5.682], [5.987, 0.775, 10.679], [6.534, 1.057, 6.107], [5.37, 5.598, 6.12], [3.709, 10.079, 10.172], [4.026, 4.837, 9.757], [8.996, 7.634, 11.023], [0.127, 2.724, 12.189], [9.181, 1.003, 5.749], [1.27, 0.757, 8.979], [4.065, 2.38, 14.333], [8.049, 2.15, 11.37], [0.269, 9.429, 5.883], [5.67, 9.144, 5.915], [8.116, 7.063, 12.269], [3.633, 7.437, 9.452], [2.613, 5.385, 7.723], [6.283, 5.134, 13.012], [7.86, 4.992, 8.285], [8.038, 2.604, 7.465], [5.158, 9.041, 13.208], [3.978, 0.631, 5.883], [2.709, 4.539, 6.339], [9.324, 6.311, 10.112], [3.699, 8.531, 10.688], [3.137, 3.019, 6.636], [5.168, 0.045, 8.181], [8.206, 8.943, 8.507], [1.021, 9.858, 9.735], [0.126, 0.5, 6.266], [1.202, 4.577, 5.747], [2.591, 0.856, 8.053], [4.962, 8.413, 11.682], [9.595, 8.329, 7.929], [6.825, 8.054, 6.19], [6.643, 9.655, 13.445], [2.78, 1.459, 6.552], [4.213, 2.182, 9.466], [8.992, 4.563, 5.945], [7.798, 5.664, 13.035], [10.44, 6.802, 5.955], [5.381, 3.206, 11.498], [10.389, 5.257, 6.428], [1.068, 9.449, 11.305], [3.793, 6.082, 8.564], [10.247, 8.537, 11.615], [9.5, 3.671, 10.016], [6.471, 1.948, 11.685], [3.939, 5.173, 5.452], [8.042, 10.459, 7.942], [7.034, 8.044, 7.819], [0.086, 0.824, 7.878], [4.993, 6.322, 7.521], [9.786, 8.22, 6.313], [7.77, 4.099, 6.935], [8.175, 8.716, 10.1], [9.235, 4.966, 9.154], [4.763, 0.655, 9.604], [6.305, 4.276, 6.277], [5.329, 0.082, 6.558], [9.231, 3.242, 11.542], [7.97, 1.132, 6.83], [10.423, 5.112, 8.062], [2.311, 8.434, 11.531], [8.254, 4.115, 17.148], [10.115, 4.232, 20.764], [5.926, 7.708, 24.343], [4.79, 2.636, 18.714], [2.13, 0.711, 20.491], [7.374, 7.721, 20.528], [4.593, 5.709, 18.802], [4.854, 7.629, 20.671], [8.688, 2.456, 22.58], [1.968, 9.453, 23.969], [4.554, 0.704, 22.87], [4.756, 4.141, 20.728], [9.802, 4.206, 22.87], [6.153, 5.929, 20.272], [5.966, 5.951, 22.387], [4.21, 7.481, 16.968], [4.846, 0.77, 20.653], [7.586, 6.003, 18.806], [8.367, 7.702, 24.395], [3.116, 0.704, 24.394], [3.439, 5.955, 22.581], [2.787, 2.967, 11.562], [0.675, 7.706, 24.341], [10.1, 0.766, 17.166], [5.926, 4.204, 24.344], [0.718, 9.452, 22.384], [3.116, 4.204, 24.397], [1.967, 5.954, 23.969], [8.367, 0.703, 24.393], [7.22, 9.453, 23.97], [10.194, 9.364, 18.837], [1.968, 2.452, 23.969], [4.925, 9.459, 18.816], [0.716, 5.955, 22.383], [10.084, 0.808, 20.636], [0.96, 6.061, 20.272], [7.714, 2.362, 18.884], [3.439, 2.455, 22.58], [8.69, 9.453, 22.58], [8.687, 5.955, 22.579], [8.794, 7.694, 19.048], [2.157, 4.292, 20.205], [7.384, 0.632, 20.549], [7.278, 4.2, 20.582], [8.367, 4.206, 24.397], [5.966, 2.446, 22.387], [0.886, 6.027, 16.902], [0.716, 2.445, 22.385], [3.618, 0.599, 18.885], [10.127, 5.793, 18.671], [7.219, 2.452, 23.971], [8.853, 11.156, 19.003], [6.296, 9.454, 20.269], [0.986, 2.447, 20.299], [1.085, 9.46, 20.284], [8.707, 4.206, 19.142], [4.553, 4.205, 22.873], [6.211, 2.402, 20.29], [3.116, 7.704, 24.394], [5.967, 9.452, 22.387], [1.547, 9.708, 15.516], [9.804, 0.705, 22.868], [7.219, 5.954, 23.971], [3.439, 9.454, 22.58], [0.676, 4.206, 24.339], [4.554, 7.706, 22.87], [5.926, 0.705, 24.343], [0.675, 0.704, 24.341], [4.355, 5.013, 15.074], [3.119, 0.699, 15.074], [1.955, 6.642, 18.487], [9.804, 7.705, 22.868], [2.16, 7.732, 20.641], [10.145, 7.694, 16.82], [6.764, 0.532, 16.0], [6.609, 3.523, 15.291], [2.398, 9.456, 18.69], [6.455, 1.815, 13.286], [2.287, 2.276, 18.616], [8.77, 2.193, 14.726], [7.616, 0.493, 14.534], [10.26, 2.743, 18.698], [3.842, 6.775, 15.358], [10.541, 4.307, 16.026], [3.701, 0.701, 16.881], [1.561, 1.912, 15.286], [10.046, 7.595, 20.68], [10.432, 9.567, 16.313], [8.627, 3.934, 15.432], [9.167, 9.827, 14.95], [4.013, 10.084, 13.638], [7.733, 9.437, 18.661], [2.257, 4.44, 17.349], [1.045, 2.688, 16.957], [5.344, 3.668, 14.063], [3.583, 4.096, 18.9], [3.616, 7.813, 18.988], [8.33, 5.641, 14.583], [1.986, 6.719, 15.346]]}, "run_times": ["melt and quench of 2 cells with the learned potential PET-MAD, 64 runs (171 atoms): 4,089 to 6,558 s each on 4 vCPUs (AMD EPYC).", "r²SCAN relaxation, 128 runs (171 atoms): 105 to 1,025 s each on 16 vCPUs (AMD EPYC, Intel Xeon).", "HSE06 single point, 4 runs (171 atoms): 503 to 756 s each on 16 vCPUs (AMD EPYC)."]}